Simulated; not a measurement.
{"formula": "Lu3CmS6", "space_group": "P2_1/m", "property": "relaxed structure and formation energy", "method": {"name": "r²SCAN", "program": "dft", "known_error": "On compounds of Pa to Cm in our tests, with or without rVV10, it missed over 50 measured formation enthalpies by 0.07 to 0.08 eV per atom and 147 volumes by 2.2% on average."}, "notes": ["DFT took every step of the relaxation. No distortion of lower symmetry was looked for, except any that an order of spins or orbitals brings, so the crystal may be unstable against one.", "The values with spin–orbit coupling rest on a further run, with no atom moved and the spins started along c. All the others leave it out. With Pa to Cm we haven't tested the coupling's effect on the formation energy against measurement, and it can differ much between functionals and between programs.", "The hull is built from a list of measured and predicted phases of these elements, in the same method. Most of those were relaxed by a learned potential and then loosely by DFT, which in a few left the potential's cell as it was.", "In our tests the cohesive energies of Th to Cm missed by up to 1 eV per atom.", "The density takes Cm's mass number as 247.", "A label such as Lu1 counts that element's sites, in the structure's order.", "Our list of phases has no other structure of this formula, so none was compared.", "Nearly all the compounds of Cm from which the hull is built are copies of like elements' compounds, so a missing competing phase is likelier than usual.", "Curium has no stable isotope, so this crystal is radioactive.", "The gap in r²SCAN is typically 20 to 30% too narrow, by our tests.", "r²SCAN can choose the wrong magnetic order, or give one to a crystal that really has none."], "structure": {"cell": {"a": 10.9, "b": 3.898, "c": 11.137, "beta": 109.03}, "sites": [["Lu", "2e", 0.0599, 0.25, 0.1667], ["Lu", "2e", 0.3389, 0.25, 0.9134], ["Lu", "2e", 0.8194, 0.25, 0.4989], ["Cm", "2e", 0.4516, 0.25, 0.3049], ["S", "2e", 0.0229, 0.25, 0.3877], ["S", "2e", 0.1059, 0.25, 0.9408], ["S", "2e", 0.3831, 0.25, 0.5362], ["S", "2e", 0.5814, 0.25, 0.9069], ["S", "2e", 0.6973, 0.25, 0.2493], ["S", "2e", 0.7646, 0.25, 0.7282]], "relaxed_in": "r²SCAN", "before_relaxation": {"source": "a guess, made by putting other elements into another crystal's structure, with its cell estimated from like compounds, by learned potentials and a fit to DFT's volumes", "space_group": "P2_1/m", "cell": {"a": 10.882, "b": 3.891, "c": 11.108, "beta": 108.86}, "sites": [["Lu", "2e", 0.0602, 0.25, 0.1667], ["Lu", "2e", 0.3391, 0.25, 0.914], ["Lu", "2e", 0.8196, 0.25, 0.4978], ["Cm", "2e", 0.4506, 0.25, 0.3052], ["S", "2e", 0.0237, 0.25, 0.388], ["S", "2e", 0.1053, 0.25, 0.9398], ["S", "2e", 0.3815, 0.25, 0.5379], ["S", "2e", 0.5814, 0.25, 0.9065], ["S", "2e", 0.6974, 0.25, 0.2483], ["S", "2e", 0.7644, 0.25, 0.7283]]}}, "values": {"formation_energy_eV_per_atom": -2.316, "energy_above_hull_meV_per_atom": 0, "cohesive_energy_eV_per_atom": 5.77, "band_gap_eV": 1.41, "gap_is_direct": true, "least_direct_gap_eV": 1.41, "density_g_per_cm3": 7.16, "volume_Å3_per_atom": 22.37, "magnetic_order": "antiferromagnetic", "kind_of_order_is_decided_in_this_method": true, "net_moment_μB_per_formula_unit": 0.0, "formation_energy_with_spin_orbit_eV_per_atom": -2.306, "band_gap_with_spin_orbit_eV": 1.38, "dimensions_of_bonding": 3, "is_polar": false, "nearest_neighbours_Å": {"Lu–S": 2.6, "Cm–S": 2.85}, "neighbours": {"Lu1 and Lu2": "6 S at 2.60 to 2.72 Å [LuS₆ octahedron, angles 84 to 98°]", "Lu3": "7 S at 2.63 to 2.87 Å", "Cm": "8 S at 2.85 to 2.99 Å", "S1 and S2": "4 Lu at 2.62 to 2.87 Å", "S3": "3 Cm (2 at 2.85 and 1 at 2.91 Å) and 2 Lu at 2.87 Å", "S4": "3 Lu (1 at 2.67 and 2 at 2.72 Å) and 2 Cm at 2.99 Å", "S5": "3 Lu (2 at 2.60 and 1 at 2.66 Å) and 1 Cm at 2.94 Å", "S6": "3 Lu (2 at 2.71 and 1 at 2.81 Å) and 2 Cm at 2.99 Å"}, "shortest_distances_of_other_pairs_Å": {"Lu–Cm": 3.89, "Lu–Lu": 3.9, "Cm–Cm": 3.9}, "lowest_mixture_of_other_formulas": [{"formula": "Lu2S3", "space_group": "Fddd", "share_of_atoms": 0.5, "formation_energy_eV_per_atom": -2.325, "structure_is_by_analogy": true}, {"formula": "LuCmS3", "space_group": "Cmcm", "share_of_atoms": 0.5, "formation_energy_eV_per_atom": -2.303, "structure_is_by_analogy": true}], "energy_above_that_mixture_meV_per_atom": -2}, "notes_on_the_results": {"notes": ["Through its 6 S, Lu1 shares edges with 6 Lu and 1 Cm, and corners with 4 Lu (Lu–S–Lu 119 to 141°) and 2 Cm. Through its 6 S, Lu2 shares edges with 4 Lu and 3 Cm, and corners with 5 Lu (Lu–S–Lu 119 to 130°) and 2 Cm. Through its 7 S, Lu3 shares a face with 1 Cm, edges with 6 Lu and 2 Cm, and corners with 3 Lu and 2 Cm. Through its 8 S, Cm shares faces with 1 Lu and 2 Cm, edges with 6 Lu and 2 Cm, and corners with 6 Lu.", "The formation energy is relative to hcp Lu (ferromagnetic in r²SCAN, unlike the real metal; the moments lower that metal by about 25 meV per Lu atom), antiferromagnetic distorted double hcp Cm and orthorhombic S₈.", "The relaxed crystal is itself among the listed phases, one built by analogy with a form of CeLu₃S₆.", "The band gap is direct, at Γ."]}, "run_times": {"relaxation_and_ground_state": ["r²SCAN single point, 5 runs (20 atoms, spin-polarised): from 65 s (16 k-points, light settings) to 2.1 min (24 k-points) on 4 vCPUs (Intel Xeon), summing to 8.0 min.", "r²SCAN single point, 9 runs (spin-polarised): from 14 s (40 atoms, 8 k-points, light settings) to 2.1 min (20 atoms, 90 k-points) on 16 vCPUs, summing to 8.2 min.", "r²SCAN relaxation (20 atoms, 24 k-points, spin-polarised, 5 steps): 95 s on 16 vCPUs (Intel Xeon).", "r²SCAN single point with band energies, 3 runs (20 atoms, spin-polarised): from 24 s (16 k-points, bands at 13 k-points) to 4.2 min (90 k-points, bands at 5 k-points) on 16 vCPUs, summing to 8.6 min.", "r²SCAN+SOC single point with band energies (20 atoms, 16 k-points, bands at 13 k-points): 6.8 min on 16 vCPUs (Intel Xeon).", "Together these used 7.3 vCPU-hours."]}}